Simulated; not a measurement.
{"formula": "CaTeF6", "space_group": "Fm-3m", "property": "band gap under pressure", "method": {"name": "r²SCAN, from cells of slightly less and more volume with the shape and atoms relaxed, at 0 K", "program": "dft", "known_error": "In our tests of r²SCAN on nine mostly stiff crystals without moments, the gap's dE/d ln V was on average 1.0 eV from the measured one and its dE/dP 7 meV per GPa, though a soft crystal's error per GPa can be many times that."}, "notes": ["The slopes leave out spin–orbit coupling, which can change them.", "The remaining notes are on the crystal's structure and ground state.", "The gap of a halide in r²SCAN is typically 25 to 35% too narrow, by our tests.", "With spin–orbit coupling a gap in r²SCAN is usually too narrow, so it needn't be nearer the real one than the gap without."], "caution": "Some of these results are doubtful; see the notes after them.", "values": {"gap_slope_with_pressure_meV_per_GPa": 2.0, "gap_slope_with_log_volume_eV": -0.11, "least_direct_gap_slope_with_log_volume_eV": -0.11, "hydrostatic_bulk_modulus_GPa": 56.7}, "structure": {"cell": {"a": 8.66}, "sites": [["Ca", "4a", 0, 0, 0], ["Te", "4b", 0.5, 0.5, 0.5], ["F", "24e", 0.2602, 0, 0]], "relaxed_in": "r²SCAN", "starting_structure": "a calculated one, made by putting other elements into a structure from the Materials Project or the Crystallography Open Database and relaxing it with the learned potential PET-OMat"}, "ground_state": {"method": "r²SCAN", "program": "dft", "energy_above_hull_meV_per_atom": 105, "band_gap_eV": 4.87, "band_gap_with_spin_orbit_eV": 4.52, "magnetic_order": "none"}, "notes_on_the_results": {"notes": ["With 2% less and more volume (steps of 0.02 in ln V), and the shape and atoms relaxed, the pressure changes by +1.20 and −1.07 GPa, which is a bulk modulus of 56.7 GPa.", "The r²SCAN gap changes by +1 meV when squeezed and by −4 meV when stretched, so dE/d ln V is −0.11 eV and dE/dP is 2.0 meV per GPa. The two sides differ, so that slope is rough.", "The gap stays direct, so the least direct gap has nearly the same slope.", "A slope of under 1 eV in the volume is within the method's error, so even its sign is unsure."]}, "run_times": {"this_property": ["r²SCAN relaxation in a fixed cell, 3 runs (8 atoms, 6×6×6 k-mesh): from 6 s (1 step) to 9 s (3 steps) on 4 vCPUs, summing to 23 s.", "r²SCAN single point with band energies, 3 runs (8 atoms, 4×4×4 k-mesh, bands at 22 k-points): 7 to 8 s each on 4 vCPUs (AMD EPYC), summing to 22 s.", "Together these used 3.0 vCPU-minutes."]}}